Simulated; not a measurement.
{"formula": "Sc5Co4Sn", "space_group": "P4/mmm", "property": "plasma frequency and Fermi velocity", "method": {"name": "r²SCAN", "program": "The DFT code and BoltzTraP2 26.3.1", "known_error": "In our tests on 28 metals, its plasma frequencies missed the measured ones by 13% in the median and were mostly too high, most of all in the magnets Fe and FeSn, at 1.7 and 2.6 times the measured."}, "notes": ["BoltzTraP2 interpolated the bands from 308 irreducible k-points. The sums over the Fermi surface are at 300 K, without spin–orbit coupling. The plasma frequency is Drude's, unscreened. All electrons are taken to have one mean free path λ, which isn't calculated. Correlations that make electrons heavier are left out.", "These are the figures of the magnetic order that is given, and can change much with that order.", "The remaining notes are on the crystal's structure and ground state.", "r²SCAN puts the magnetic metals Cr, Fe and Co too low in energy beside many of their compounds, so one that has been made can seem unstable, most of all where that element is among its competing phases.", "r²SCAN can give a metal moments that are too large, or that the real one lacks, and can choose the wrong order."], "structure": {"cell": {"a": 3.204, "c": 16.566}, "sites": [["Sc", "1a", 0, 0, 0], ["Sc", "2g", 0, 0, 0.1873], ["Sc", "2g", 0, 0, 0.3732], ["Co", "2h", 0.5, 0.5, 0.0945], ["Co", "2h", 0.5, 0.5, 0.2861], ["Sn", "1d", 0.5, 0.5, 0.5]], "relaxed_in": "r²SCAN", "starting_structure": "a calculated one from the Alexandria database"}, "values": {"plasma_frequency_eV": 3.73, "rms_fermi_velocity_1e5_m_per_s": 5.37, "resistivity_times_mean_free_path_1e-16_ohm_m2": 20.8, "lowest_plasma_frequency_eV": 2.21, "highest_plasma_frequency_eV": 4.3, "resistivity_times_mean_free_path_along_best_axis_1e-16_ohm_m2": 15.6, "resistivity_times_mean_free_path_along_worst_axis_1e-16_ohm_m2": 61.3, "spin_polarisation_of_current_percent": 58}, "ground_state": {"method": "r²SCAN", "program": "dft", "energy_above_hull_meV_per_atom": 50, "magnetic_order": "ferromagnetic"}, "notes_on_the_results": {"notes": ["The plasma frequency is 4.30 eV in the ab plane and 2.21 along c, with a root mean square of 3.73.", "The resistivity times λ is 15.6 × 10⁻¹⁶ Ω m² in the ab plane and 61.3 along c, with a harmonic mean of 20.8.", "The mean plasma frequency is 3.32 eV for the majority spin and 1.70 eV for the minority spin, which add in squares. In these sums the two spins have 0.20 and 0.12 states per eV and atom, with root-mean-square velocities of 6.02 and 4.03 × 10⁵ m/s. With one relaxation time, the current's spin polarisation is 58%, in favour of the majority spin."]}, "run_times": {"this_property": ["r²SCAN single point with band energies, 5 runs (10 atoms, 484 k-points, spin-polarised): from 17 s (bands at 57 k-points) to 38 s (bands at 308 k-points) on 16 vCPUs, summing to 2.3 min.", "BoltzTraP2, band interpolation and Boltzmann transport, 3 runs (10 atoms, 14 bands): from 11 s (57 irreducible k-points) to 12 s (308 irreducible k-points) on 4 vCPUs (AMD EPYC), summing to 34 s.", "Together these used 39 vCPU-minutes."]}}